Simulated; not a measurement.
{"formula": "La3Mg2Pd3In", "space_group": "Amm2", "property": "electric field gradients and quadrupole couplings", "method": {"name": "r²SCAN", "program": "our DFT code", "known_error": "In our tests on 74 crystals, 83 quadrupole couplings of various elements lay typically 10% from the measured ones, and within 25% four times in five, though small ones can be far off."}, "notes": ["The gradients are for atoms at rest. Vzz is the tensor's principal value of largest size. A coupling is the size of eQVzz/h, for the isotope's tabulated quadrupole moment Q (Stone, IAEA, INDC(NDS)-0833, 2021). A site's number counts its element's sites in the structure's order.", "Spin–orbit coupling is left out, which can move the gradients at and beside In. In our tests it moved some heavy elements' by next to nothing, and Bi's in Bi₂Se₃ by over half."], "caution": "Some of these results are doubtful; see the notes after them.", "structure": {"cell": {"a": 4.165, "b": 13.459, "c": 7.755}, "sites": [["La", "2a", 0, 0, 0], ["La", "4d", 0, 0.206, 0.3658], ["Mg", "4e", 0.5, 0.1172, 0.6933], ["Pd", "2a", 0, 0, 0.587], ["Pd", "4e", 0.5, 0.1668, 0.0761], ["In", "2b", 0.5, 0, 0.3418]], "relaxed_in": "r²SCAN", "starting_structure": "a calculated one, made by putting other elements into a structure from the Materials Project or the Crystallography Open Database and relaxing it with the learned potential PET-OMat"}, "values": {"sites": {"La1": {"Vzz_1e21_V_per_m2": 3.93, "asymmetry": 0.41, "isotope": "139La", "quadrupole_coupling_size_MHz": 19.6, "highest_NQR_line_MHz": 4.13}, "La2": {"Vzz_1e21_V_per_m2": 4.09, "asymmetry": 0.85, "isotope": "139La", "quadrupole_coupling_size_MHz": 20.4, "highest_NQR_line_MHz": 4.03}, "Mg": {"Vzz_1e21_V_per_m2": 0.79, "asymmetry": 0.12, "isotope": "25Mg", "quadrupole_coupling_size_MHz": 3.8, "highest_NQR_line_MHz": 1.14}, "Pd1": {"Vzz_1e21_V_per_m2": 0.99, "asymmetry": 0.41, "isotope": "105Pd", "quadrupole_coupling_size_MHz": 15.7, "highest_NQR_line_MHz": 4.57}, "Pd2": {"Vzz_1e21_V_per_m2": 11.9, "asymmetry": 0.56, "isotope": "105Pd", "quadrupole_coupling_size_MHz": 189, "highest_NQR_line_MHz": 53.8}, "In": {"Vzz_1e21_V_per_m2": 2.39, "asymmetry": 0.01, "Vzz_axis": "along a", "isotope": "115In", "quadrupole_coupling_size_MHz": 44.7, "highest_NQR_line_MHz": 7.45}}}, "ground_state": {"method": "r²SCAN", "program": "our DFT code", "energy_above_hull_meV_per_atom": 1, "magnetic_order": "none"}, "notes_on_the_results": {"notes": ["At In, a coarser mesh of k-points changes the gradient by 5%.", "By Löwdin's projections, In's p orbital along the axis of Vzz holds 0.74 electrons, and the two across it 0.86 each on average. These counts move charge from anions to cations, so they compare only between sites with like neighbours, and to about 0.03 electron. In our tests an imbalance of under 0.2 electron followed the gradient poorly.", "The gradient at Pd1 and Pd2 is what is left of large parts that cancel. In our repeats of gradients over 0.3 × 10²¹ V/m² that passed our other checks, our DFT code's and VASP's sizes differed by over a quarter at 3 of 36 sites of Pd and 12 of 55 of Pt.", "At La1, La2, Mg, Pd1 and Pd2, a coarser mesh of k-points may change the gradient by up to a quarter, or by 0.04 × 10²¹ V/m² where it is small.", "Where the asymmetry is near 1, Vzz's sign and axis say little."]}, "run_times": {"this_property": ["Our DFT code, r²SCAN single point with electric field gradients, 2 runs (9 atoms): 22 s (832 k-points) and 47 s (1,920 k-points) on 16 vCPUs (AMD EPYC).", "Our DFT code, r²SCAN single point (9 atoms, 420 k-points): 79 s on 4 vCPUs (AMD EPYC).", "Together these used 24 vCPU-minutes."]}}